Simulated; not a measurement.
{"formula": "Ni(SO4)2", "space_group": "C2/m", "property": "a calculation that gave no result", "of": {"calculation": "magnetocrystalline anisotropy", "settings": {"functional": "r2SCAN", "self-consistent": false}}, "method": {"name": "magnetocrystalline anisotropy, for the crystal as relaxed in r²SCAN+U+rVV10 (U = 2.4 eV on Ni)", "program": "dft"}, "notes": ["The remaining notes are on the crystal's structure and ground state.", "In our tests on oxides, the gap in r²SCAN with a U missed measured ones by 0.5 eV on average, and was about as often too wide as too narrow.", "r²SCAN+U+rVV10 can choose the wrong magnetic order, or give one to a crystal that really has none."], "caution": "The crystal's structure or ground state is in some doubt; see the notes after the results.", "structure": {"cell": {"a": 9.042, "b": 6.762, "c": 4.443, "beta": 98.87}, "sites": [["Ni", "2a", 0, 0, 0], ["S", "4i", 0.195, 0, 0.6549], ["O", "4i", 0.1707, 0, 0.3143], ["O", "4i", 0.353, 0, 0.7486], ["O", "8j", 0.1108, 0.1691, 0.7772]], "relaxed_in": "r²SCAN+U+rVV10 (U = 2.4 eV on Ni)", "starting_structure": "a calculated one from the Alexandria database"}, "ground_state": {"method": "r²SCAN+U+rVV10", "program": "dft", "energy_above_hull_meV_per_atom": 189, "magnetic_order": "ferrimagnetic", "kind_of_order_is_decided_in_this_method": false}, "notes_on_the_results": {"notes": ["The anisotropy is not settled, since its moments vanish in this functional.", "The remaining notes are on the crystal's structure and ground state.", "The crystal's relaxation moved far from the starting structure.", "The magnetic order is undecided, since the lowest states are too close to rank with confidence."]}, "run_times": {"this_calculation": ["r²SCAN single point with force-theorem magnetic anisotropy, stopped by an error, 3 runs (11 atoms, 126 k-points, spin-polarised): 26 to 44 s each on 16 vCPUs (AMD EPYC), summing to 97 s."]}}